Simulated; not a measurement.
{"material": "amorphous Si₇₀Mg₃₀ oxynitride with 31% N", "nominal_atomic_percent": {"Mg": 12.14, "N": 18.46, "O": 41.09, "Si": 28.32}, "how_its_cells_were_made": "The learned potential PET-MAD-S 1.6 cooled 6 melts of about 98 atoms (starting temperature 3400 to 4000 K) at 75 to 88 K/ps, with its pressure corrected to DFT's, to 45% of their starting temperature, and then to 300 K in a few ps. VASP, in r²SCAN+rVV10 without spin, then relaxed each glass's atoms and volume at 0 K. Springs kept the hot anions from pairing. So fast a quench leaves more disorder than a real glass has, and the composition may really crystallise or unmix.", "cell": "Number 1 of 6. One cell's values scatter about the glass's.", "atoms_in_the_cell": {"Mg": 12, "N": 18, "O": 41, "Si": 28}, "structure": {"method": "A learned potential's quench, last relaxed in r²SCAN+rVV10 by our DFT code.", "cubic_cell_side_angstrom": 10.527, "positions_angstrom": {"Mg": [[2.01, 4.69, 2.49], [5.31, 9.79, 1.02], [6.97, 5.79, 1.8], [1.97, 7.58, 4.09], [6.49, 8.38, 3.87], [1.61, 3.29, 9.7], [3.01, 9.18, 9.13], [4.86, 2.47, 5.77], [0.52, 2.34, 1.89], [7.86, 1.13, 0.76], [0.32, 7.39, 6.78], [7.35, 7.96, 7.28]], "N": [[3.64, 5.48, 1.46], [6.81, 8.09, 9.36], [4.24, 7.49, 8.0], [6.83, 5.99, 7.28], [8.71, 8.41, 4.26], [3.21, 3.51, 5.47], [4.04, 0.5, 10.18], [8.83, 3.41, 4.47], [2.54, 5.38, 9.47], [1.5, 7.58, 8.57], [0.88, 8.97, 5.17], [0.24, 9.0, 2.49], [4.56, 6.0, 5.58], [7.52, 5.93, 3.9], [4.25, 8.07, 0.16], [5.94, 1.72, 1.21], [5.42, 5.7, 9.85], [0.88, 7.27, 0.81]], "O": [[3.26, 8.28, 5.62], [4.74, 1.86, 3.7], [0.69, 3.86, 5.67], [6.32, 3.9, 5.33], [9.29, 4.29, 7.23], [10.04, 6.44, 2.95], [10.38, 0.29, 7.75], [3.27, 0.13, 4.82], [1.53, 2.86, 3.41], [1.71, 2.19, 8.22], [7.43, 4.04, 9.16], [9.65, 0.51, 4.25], [1.28, 1.4, 5.74], [0.62, 4.15, 1.03], [9.14, 9.59, 9.76], [9.2, 1.86, 2.08], [8.18, 2.07, 7.6], [7.22, 1.45, 3.63], [5.23, 4.13, 7.58], [6.37, 1.46, 9.27], [9.76, 6.0, 5.46], [10.25, 5.65, 9.66], [7.26, 9.82, 0.93], [2.24, 5.72, 4.13], [9.69, 3.17, 9.68], [5.73, 1.11, 6.69], [9.31, 8.31, 7.43], [8.6, 7.62, 0.98], [5.22, 9.81, 3.08], [3.01, 0.43, 2.25], [5.95, 8.36, 5.85], [6.48, 3.79, 2.81], [4.23, 3.28, 10.2], [8.48, 4.83, 1.06], [2.9, 8.07, 2.4], [2.21, 5.92, 6.69], [2.34, 10.22, 7.28], [1.69, 1.83, 0.5], [5.6, 7.22, 2.34], [1.9, 9.73, 0.32], [7.71, 10.18, 7.67]], "Si": [[5.79, 5.11, 6.31], [8.81, 1.79, 3.67], [6.88, 1.07, 7.74], [1.61, 8.65, 1.5], [5.1, 1.83, 10.29], [2.76, 6.52, 8.12], [7.89, 8.73, 10.46], [4.1, 0.34, 3.46], [8.95, 6.75, 4.19], [10.02, 7.56, 1.78], [9.76, 4.51, 0.23], [3.98, 4.92, 10.44], [6.3, 5.0, 8.56], [1.75, 2.83, 5.02], [3.05, 5.17, 5.42], [1.25, 1.01, 7.33], [2.34, 9.66, 5.71], [9.24, 9.75, 8.13], [5.29, 7.42, 9.51], [2.71, 0.63, 0.65], [7.36, 4.3, 4.11], [9.72, 4.33, 5.68], [4.15, 7.12, 1.6], [1.1, 6.51, 9.84], [10.08, 9.43, 4.11], [4.62, 7.58, 6.27], [6.06, 2.21, 2.75], [8.68, 3.37, 8.39]]}}, "density": {"method": "The volume that VASP's r²SCAN+rVV10 gave after the learned potential's quench.", "known_error": "It was 4% from the measured density (root mean square) in 45 oxide glasses and dense films.", "g_per_cm3": 2.83}, "thermal_conductivity": {"method": "Calculated by the harmonic theory of Allen and Feldman, in r²SCAN+rVV10 without spin, by our plane-wave PAW DFT code. That relaxed the cell's atoms again at its volume, to 0.003 eV/Å, and found its force constants by perturbation theory, at 500 eV and Γ. They were interpolated to 4×4×4 wavevectors, with the long-ranged forces of the Born charges. A mode's diffusivity sums its couplings to the others by the heat flux, and we gave that sum's delta function a Gaussian's standard deviation of 1.5 meV, which is four spacings of the lower half of the modes. The modes have Bose–Einstein statistics, and the structure is frozen at every temperature. Anharmonicity, the long free paths of sound waves, any electrons' heat and a film's interfaces are left out.", "known_error": "It usually reads low, and it failed its check on films. For about 55 bulk oxide glasses at room temperature, it gave a median 0.8 of the measured value, and 0.65 to 1.1 for eight in ten. About a quarter of those were measured as diffusivities, which we multiplied by our own heat capacities. For 19 oxide and nitride films the median was 0.8 too, but that range was 0.5 to 1.6, and it predicted the changes between one laboratory's films no better than assuming none. In–Zn and In–Ga–Zn oxides read 0.45 to 0.75, and no oxide of Hf or Zr could be checked. Other temperatures are nearly unchecked, and the cold values can be much lower still, as Si₃N₄'s was at 100 K.", "at_300_k_w_per_m_k": 1.09, "along_x_y_and_z_at_300_k_w_per_m_k": [1.13, 1.05, 1.09], "by_temperature_w_per_m_k": {"100 K": 0.481, "150 K": 0.715, "200 K": 0.882, "250 K": 1.0, "300 K": 1.09, "400 K": 1.21, "500 K": 1.28, "600 K": 1.32}}, "dielectric_response": {"method": "Perturbation theory in r²SCAN+rVV10 by our DFT code, on a shifted 2×2×2 mesh, with the ions' part from the harmonic modes at Γ. One soft mode can dominate that part in a cell.", "known_error": "These weren't themselves checked against measurements. In 356 oxide cells both constants were a median 2% above those of a method in VASP, whose static constant erred by about 25% against measured oxides. That one was 1.6 to 1.8 times too high for five of nine films with much La or Zr, and only 0.4 to 0.6 of the four highest measured constants, those of Nb₂O₅, SrTa₂O₆, LaLuO₃ and a bismuth borate.", "electronic_dielectric_constant": 2.94, "static_dielectric_constant": 8.56, "mean_born_charges_e": {"Mg": 2.11, "N": -2.12, "O": -1.82, "Si": 3.12}}, "run_times": ["r²SCAN+rVV10 relaxation, perturbation theory with a field and Allen–Feldman sums in our DFT code (99 atoms): 346 s on 16 vCPUs (AMD EPYC)."]}